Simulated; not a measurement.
{"formula": "KNbF6", "space_group": "P4_2/mcm", "property": "phonon spectrum", "method": {"name": "harmonic phonons by finite displacements in r²SCAN", "program": "Our DFT code for the forces and phonopy 4.13 for the interpolation, with our own scripts for the force constants and sums", "known_error": "In our tests of r²SCAN, 11 of 136 crystals with a measured structure had an imaginary mode, and in 7 crystals whose lowest mode was at 20i to 73i cm⁻¹, VASP's lay within 9 cm⁻¹ of it."}, "notes": ["The force constants are from frozen waves at 6 distinct wavevectors, on a superlattice that is at least 10 Å across.", "The LO–TO splitting is from Born charges and ε∞ found by perturbation theory in our DFT code with r²SCAN.", "The optical frequencies at Γ are without the shift of the longitudinal modes.", "The zone's boundary is listed only where a wave doubles the cell.", "The dispersion's lines are in the reciprocal axes of the conventional cell, and run from Γ up to the wave that doubles the primitive cell. A point with * is interpolated, which is least sure for the lowest branches, and can make a real mode imaginary. At ζ = 0 the longitudinal modes have their shift for that direction.", "A negative frequency is an imaginary one.", "The remaining notes are on the crystal's structure and ground state.", "The gap of a halide in r²SCAN is typically 25 to 35% too narrow, by our tests."], "caution": "Some of these results are doubtful; see the notes after them.", "values": {"has_imaginary_modes": true, "most_imaginary_frequency_cm-1": -26, "most_imaginary_at": "M", "highest_frequency_cm-1": 697, "optical_frequencies_at_gamma_cm-1": [-22, 34, 34, 36, 36, 54, 72, 76, 91, 91, 102, 122, 126, 136, 137, 137, 140, 140, 155, 165, 165, 214, 214, 222, 224, 224, 253, 254, 254, 259, 264, 272, 285, 549, 550, 569, 569, 581, 581, 591, 611, 611, 675, 676, 688], "highest_longitudinal_frequency_at_gamma_cm-1": 697, "frequencies_at_zone_boundary_cm-1": {"M": [-26, -26, 33, 33, 44, 46, 48, 48, 56, 78, 90, 90, 95, 95, 100, 108, 121, 121, 124, 139, 146, 146, 163, 163, 219, 235, 235, 249, 253, 253, 254, 255, 256, 263, 263, 287, 565, 573, 573, 577, 596, 596, 599, 628, 632, 632, 674, 676], "A": [-10, -10, 29, 29, 46, 46, 53, 53, 64, 64, 91, 91, 94, 94, 113, 113, 121, 121, 125, 125, 141, 141, 167, 167, 233, 233, 235, 235, 252, 252, 253, 253, 262, 262, 277, 277, 570, 570, 572, 572, 600, 600, 616, 616, 629, 629, 675, 675], "Z": [6, 6, 19, 19, 28, 28, 49, 49, 49, 49, 89, 89, 122, 122, 123, 123, 137, 137, 137, 137, 139, 139, 167, 167, 214, 214, 223, 223, 245, 245, 254, 254, 268, 268, 276, 276, 550, 550, 568, 568, 582, 582, 610, 610, 675, 675, 690, 690], "X": [8, 15, 17, 27, 36, 39, 45, 46, 67, 69, 85, 91, 103, 112, 114, 115, 126, 129, 129, 141, 146, 150, 153, 155, 211, 220, 221, 241, 246, 252, 258, 260, 263, 264, 269, 289, 549, 552, 569, 581, 586, 589, 591, 630, 642, 675, 675, 695], "R": [17, 17, 33, 33, 39, 39, 50, 50, 55, 55, 98, 98, 112, 112, 116, 116, 121, 121, 133, 133, 141, 141, 153, 153, 216, 216, 240, 240, 244, 244, 259, 259, 265, 265, 279, 279, 549, 549, 574, 574, 586, 586, 621, 621, 665, 665, 675, 675]}, "dispersion_cm-1": {"(ζ, 0, 0)": {"ζ = 0": [-22, 0, 0, 0, 34, 36, 36, 44, 54, 72, 76, 91, 91, 102, 122, 126, 136, 137, 140, 140, 149, 155, 165, 182, 213, 218, 222, 224, 235, 253, 254, 254, 259, 264, 272, 285, 549, 550, 569, 569, 581, 588, 591, 611, 675, 676, 688, 696], "ζ = 1/4*": [11, 12, 20, 26, 32, 35, 47, 59, 61, 61, 72, 93, 101, 102, 109, 121, 131, 134, 134, 141, 147, 150, 162, 172, 212, 219, 221, 234, 238, 256, 257, 258, 259, 264, 270, 287, 547, 550, 569, 575, 585, 590, 592, 617, 667, 675, 676, 696], "ζ = 1/2": [8, 15, 17, 27, 36, 39, 45, 46, 67, 69, 85, 91, 103, 112, 114, 115, 126, 129, 129, 141, 146, 150, 153, 155, 211, 220, 221, 241, 246, 252, 258, 260, 263, 264, 269, 289, 549, 552, 569, 581, 586, 589, 591, 630, 642, 675, 675, 695]}, "(ζ, ζ, 0)": {"ζ = 0": [-22, 0, 0, 0, 34, 36, 36, 44, 54, 72, 76, 91, 91, 102, 122, 126, 136, 137, 140, 140, 149, 155, 165, 182, 213, 218, 222, 224, 235, 253, 254, 254, 259, 264, 272, 285, 549, 550, 569, 569, 581, 588, 591, 611, 675, 676, 688, 696], "ζ = 1/4*": [10, 17, 26, 28, 30, 34, 48, 52, 64, 67, 79, 90, 99, 104, 111, 114, 129, 132, 137, 142, 143, 146, 154, 164, 221, 221, 227, 231, 245, 256, 258, 259, 261, 261, 267, 287, 551, 553, 570, 576, 589, 593, 606, 621, 652, 671, 675, 678], "ζ = 1/2": [-26, -26, 33, 33, 44, 46, 48, 48, 56, 78, 90, 90, 95, 95, 100, 108, 121, 121, 124, 139, 146, 146, 163, 163, 219, 235, 235, 249, 253, 253, 254, 255, 256, 263, 263, 287, 565, 573, 573, 577, 596, 596, 599, 628, 632, 632, 674, 676]}, "(0, 0, ζ)": {"ζ = 0": [-22, 0, 0, 0, 34, 34, 36, 36, 54, 72, 91, 91, 102, 116, 122, 130, 136, 137, 137, 140, 140, 155, 165, 165, 213, 213, 224, 224, 243, 253, 254, 254, 259, 264, 272, 285, 549, 550, 569, 569, 581, 581, 611, 611, 675, 676, 688, 691], "ζ = 1/4*": [-14, 5, 5, 24, 24, 26, 45, 45, 46, 65, 90, 90, 109, 119, 123, 132, 132, 137, 137, 139, 139, 150, 166, 166, 214, 214, 223, 223, 243, 248, 254, 254, 266, 266, 271, 283, 549, 550, 568, 568, 582, 582, 611, 611, 675, 676, 689, 691], "ζ = 1/2": [6, 6, 19, 19, 28, 28, 49, 49, 49, 49, 89, 89, 122, 122, 123, 123, 137, 137, 137, 137, 139, 139, 167, 167, 214, 214, 223, 223, 245, 245, 254, 254, 268, 268, 276, 276, 550, 550, 568, 568, 582, 582, 610, 610, 675, 675, 690, 690]}}, "density_of_states": {"bin_width_cm-1": 40, "percent_of_modes": [9, 11, 11, 14, 3, 8, 15, 2, 0, 0, 0, 0, 0, 4, 9, 5, 7, 1], "percent_imaginary": 1.5}, "mean_frequency_cm-1": null, "zero_point_energy_meV_per_atom": null, "vibrational_entropy_J_per_K_mol_atoms": null, "isochoric_heat_capacity_J_per_K_mol_atoms": null}, "structure": {"cell": {"a": 5.262, "c": 9.673}, "sites": [["K", "2b", 0, 0, 0.25], ["Nb", "2c", 0.5, 0.5, 0], ["F", "4i", 0.2429, 0.2429, 0], ["F", "8o", 0.3181, 0.3181, 0.362]], "relaxed_in": "r²SCAN", "starting_structure": "a calculated one from the Materials Project"}, "ground_state": {"method": "r²SCAN", "program": "our DFT code", "energy_above_hull_meV_per_atom": 0, "magnetic_order": "none"}, "notes_on_the_results": {"notes": ["There are imaginary modes at 3 of the 6 wavevectors that were calculated. The lowest calculated mode is 26i cm⁻¹ at M. It has 99% of its kinetic energy on F. F moves furthest. So the crystal would distort at 0 K, unless zero-point motion prevents it. Heat can make such a structure stable, which harmonic phonons can't show.", "The sums over the modes don't count as values, since they need every mode to be real. With every imaginary mode, which is 1.5% of all, taken as a real one of the same size, the sums over the zone give a mean frequency of 260 cm⁻¹, a zero-point energy of 48.3 meV per atom, and at 298 K an entropy of 33.0 and a heat capacity of 20.9 J/(K·mol of atoms). The lowest gap in the spectrum runs from 182 to 211 cm⁻¹.", "The remaining notes are on the crystal's structure and ground state.", "The crystal's relaxation began in space group P-4c2 with 16 atoms in the primitive cell, and ended within 0.03 Å of the higher symmetry of space group P4_2/mcm."]}, "run_times": {"this_property": ["Our DFT code, r²SCAN single point, 11 runs (16 atoms, 64 k-points): 14 to 25 s each on 4 vCPUs (AMD EPYC), summing to 4.1 min.", "Our DFT code, r²SCAN single point, 27 runs (32 atoms, 32 k-points): 10 to 19 s each on 16 vCPUs (AMD EPYC), summing to 6.8 min.", "Our DFT code, r²SCAN DFPT permittivity and Born charges with their ground state (16 atoms, 36 k-points, further k-points of its own for the field's response): 19 s on 4 vCPUs (Intel Xeon 6975P-C).", "phonopy, phonon spectrum and thermal properties from given force constants (16 atoms): 3 s on 4 vCPUs (AMD EPYC).", "phonopy, phonon density of states from given force constants (16 atoms): 2 s on 4 vCPUs (AMD EPYC).", "phonopy, phonon dispersion from given force constants (16 atoms): 2 s on 4 vCPUs (AMD EPYC).", "Together these used 2.1 vCPU-hours."]}}